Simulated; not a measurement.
{"formula": "TbNi2B2", "space_group": "C2/c", "property": "plasma frequency and Fermi velocity", "method": {"name": "r²SCAN", "program": "Our DFT code and BoltzTraP2 26.3.1", "known_error": "In our tests on 28 metals, its plasma frequencies missed the measured ones by 13% in the median and were mostly too high, most of all in the magnets Fe and FeSn, at 1.7 and 2.6 times the measured."}, "notes": ["BoltzTraP2 interpolated the bands from 462 irreducible k-points. The sums over the Fermi surface are at 300 K, without spin–orbit coupling. The plasma frequency is Drude's, unscreened. All electrons are taken to have one mean free path λ, which isn't calculated. Correlations that make electrons heavier are left out.", "The remaining notes are on the crystal's structure and ground state.", "Tb is calculated as trivalent, with its 4f electrons held in the core, so their moment and levels are left out. Its PAW file is pslibrary's, regenerated with an added f projector that was set by agreement with VASP."], "values": {"plasma_frequency_eV": 3.46, "rms_fermi_velocity_1e5_m_per_s": 3.53, "resistivity_times_mean_free_path_1e-16_ohm_m2": 15.7, "lowest_plasma_frequency_eV": 2.68, "highest_plasma_frequency_eV": 3.96, "resistivity_times_mean_free_path_along_best_axis_1e-16_ohm_m2": 12.5, "resistivity_times_mean_free_path_along_worst_axis_1e-16_ohm_m2": 24.6}, "structure": {"cell": {"a": 8.383, "b": 5.29, "c": 6.795, "beta": 126.95}, "sites": [["Tb", "4e", 0, 0.1199, 0.25], ["Ni", "8f", 0.1248, 0.4056, 0.7001], ["B", "8f", 0.1711, 0.3258, 0.0265]], "relaxed_in": "r²SCAN", "starting_structure": "a measured one from the Crystallography Open Database"}, "ground_state": {"method": "r²SCAN", "program": "our DFT code", "energy_above_hull_meV_per_atom": 0, "magnetic_order_without_4f_moments": "none"}, "notes_on_the_results": {"notes": ["The plasma frequency is 3.96 eV along b, 3.62 at 17° from a and 2.68 at 17° from the normal to the ab plane, with a root mean square of 3.46. On their own k-mesh, these sums have 0.44 states per eV and atom at the Fermi level.", "The resistivity times λ is 12.5 × 10⁻¹⁶ Ω m² along b, 14.2 at 14° from a and 24.6 at 14° from the normal to the ab plane, with a harmonic mean of 15.7."]}, "run_times": {"this_property": ["Our DFT code, r²SCAN single point with band energies, 3 runs (10 atoms, 384 k-points): from 11 s (bands at 163 k-points) to 16 s (bands at 462 k-points) on 16 vCPUs, summing to 40 s.", "BoltzTraP2, band interpolation and Boltzmann transport, 2 runs (10 atoms, 5 bands): 4 s (163 irreducible k-points) and 4 s (462 irreducible k-points) on 4 vCPUs (Intel Xeon).", "Together these used 11 vCPU-minutes."]}}